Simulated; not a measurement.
{"material": "amorphous Sm₀.₈Si₀.₂O₁.₃₇N₀.₁₅ on Ge", "family": "amorphous insulators on silicon, germanium and other cubic channels", "design": {"channel": "Ge", "host": "Sm", "guest": "Si", "share": 0.2, "nitrogen": 0.1}, "what": "one periodic stack of amorphous Sm₀.₈Si₀.₂O₁.₃₇N₀.₁₅ and Ge(001), with two interfaces", "formula": "Sm39Ge88N9O81Si10", "method": "A stack is periodic, with two abrupt interfaces on Ge(001), and has no native oxide, interlayer, hydrogen or fixed charge. The insulator has just enough extra anions to take the electrons of the faces' cut bonds. The insulator was melted and quenched between the faces by the learned potential PET-MAD, with every mass set to 25 u, under restraints that keep the channel whole, its back bonds free of anions, the anions apart and the film unpolarised. Then r²SCAN relaxed it for up to about eight steps at one k-point, with the channel's inner planes held, and lined up the two sides by the potentials at their atoms. The insulator's edges are medians over 6 cells of the glass alone, which PET-MAD quenched and r²SCAN relaxed. They are from PBE0 with 1/ε∞ of exact exchange, in one snapshot of PET-MAD's zero-point and 300 K vibrations. The channel's edges are HSE06's at r²SCAN's lattice, with the valence edge raised as spin–orbit coupling raises r²SCAN's. The code is our DFT code, but for the channel's lattice and spin–orbit shift and the glass's ε∞, which are VASP's.", "check_against_measurements": {"summary": "This method failed its check, against internal photoemission from one group on 12 channels and photoemission from seven groups on silicon. Between channels, a change in the insulator's conduction edge over the channel's valence edge was 0.68 eV off (root mean square), where 0.5 was allowed and predicting no change gives 0.70. A change of insulator was 0.69 eV off for electrons, against 0.64, and 0.87 for holes, against 0.92. Without silica, both were about twice as far off as predicting no change. Against internal photoemission, the conduction edges of insulators other than silica lay 0.5 eV too low on silicon, on average, and 0.5 eV too high on germanium. Barriers for holes were 0.7 eV too high on average, and Al₂O₃'s and HfO₂'s on silicon 0.9 to 2.3 eV too high. Nine of the alloy channels weren't compared, SiGe among them. The channel's gap, which the barrier for electrons subtracts, is unchecked, as are the density, the permittivity and the bonds.", "properties": {}}, "known_limit": "Where our DFT code holds a lanthanide's 4f shell in the core, it uses pslibrary's PAW files with an added f projector. That projector was set by agreement with VASP, so a repeat in VASP isn't wholly independent.", "caveats": ["The potential feels no long-range field, and it sets where the ions near the interface end up, and so the interface's dipole. Melting eight pairs again in r²SCAN moved their mean barriers by up to 0.7 eV, and the standard errors leave that out.", "A stack has a gap if r²SCAN gives it over 0.3 eV at its one k-point. The others are averaged in, and the mean is unsound if they are the majority.", "The learned potential treated Sm as Y. DFT has Sm with its 4f shell in the core, so the edges leave out any 4f levels.", "By our own rule, a cell is partly crystallised if its cations' strongest Bragg peak is over half a perfect crystal's. Glassy ones have 0.15 to 0.4 of it, and some lie between.", "The hybrid's gaps of these glasses can miss those of real films by about 2 eV either way. Silica's is 9.9 eV against a measured 8.9 (Afanas'ev and Stesmans, 2000)."], "this_stack": {"electron_barrier_ev": 2.363, "hole_barrier_ev": 1.832, "r2scan_gap_at_one_k_point_ev": 0.821}, "mean_of_all_stacks": {"electron_barrier_ev": 2.37, "hole_barrier_ev": 1.825, "percent_with_a_gap": 80.0}, "partly_crystallised": false, "strongest_bragg_peak_of_the_cations": 0.224, "mean_atom_of_the_channel_faces": {"bonds_to_insulator_anions": 2.0, "bonds_to_insulator_cations": 0.062, "bonds_along_the_face": 0.0, "share_with_under_four_bonds": 0.0}, "largest_force_left_ev_angstrom": 0.238, "quench_ps": 13.8, "structure_from_learned_potential": {"lattice_angstrom": [[11.361, 0.0, 0.0], [0.0, 11.361, 0.0], [0.0, 0.0, 31.975]], "sites_fractional": [["Ge", 0.9781, 0.9698, 0.4531], ["Ge", 0.2592, 0.2612, 0.4326], ["Ge", 0.0239, 0.5309, 0.444], ["Ge", 0.2254, 0.7484, 0.4398], ["Ge", 0.5102, 0.045, 0.4487], ["Ge", 0.732, 0.2446, 0.4476], ["Ge", 0.4696, 0.4667, 0.4388], ["Ge", 0.7548, 0.7734, 0.4502], ["Ge", 0.119, 0.3852, 0.397], ["Ge", 0.3806, 0.1258, 0.3944], ["Ge", 0.1123, 0.8848, 0.3985], ["Ge", 0.3713, 0.6295, 0.401], ["Ge", 0.6246, 0.3718, 0.3975], ["Ge", 0.8765, 0.1231, 0.4073], ["Ge", 0.6166, 0.8857, 0.4064], ["Ge", 0.8665, 0.6318, 0.4027], ["Ge", 0.9947, 0.2479, 0.3578], ["Ge", 0.2482, 0.9988, 0.355], ["Ge", 0.9951, 0.7496, 0.3558], ["Ge", 0.2515, 0.504, 0.3546], ["Ge", 0.5031, 0.2512, 0.3523], ["Ge", 0.7499, 0.0019, 0.3591], ["Ge", 0.502, 0.7541, 0.3584], ["Ge", 0.7514, 0.5026, 0.3563], ["Ge", 0.125, 0.125, 0.3109], ["Ge", 0.375, 0.375, 0.3109], ["Ge", 0.125, 0.625, 0.3109], ["Ge", 0.375, 0.875, 0.3109], ["Ge", 0.625, 0.125, 0.3109], ["Ge", 0.875, 0.375, 0.3109], ["Ge", 0.625, 0.625, 0.3109], ["Ge", 0.875, 0.875, 0.3109], ["Ge", 0.0, 0.0, 0.2665], ["Ge", 0.25, 0.25, 0.2665], ["Ge", 0.0, 0.5, 0.2665], ["Ge", 0.25, 0.75, 0.2665], ["Ge", 0.5, 0.0, 0.2665], ["Ge", 0.75, 0.25, 0.2665], ["Ge", 0.5, 0.5, 0.2665], ["Ge", 0.75, 0.75, 0.2665], ["Ge", 0.125, 0.375, 0.2221], ["Ge", 0.375, 0.125, 0.2221], ["Ge", 0.125, 0.875, 0.2221], ["Ge", 0.375, 0.625, 0.2221], ["Ge", 0.625, 0.375, 0.2221], ["Ge", 0.875, 0.125, 0.2221], ["Ge", 0.625, 0.875, 0.2221], ["Ge", 0.875, 0.625, 0.2221], ["Ge", 0.0, 0.25, 0.1777], ["Ge", 0.25, 0.0, 0.1777], ["Ge", 0.0, 0.75, 0.1777], ["Ge", 0.25, 0.5, 0.1777], ["Ge", 0.5, 0.25, 0.1777], ["Ge", 0.75, 0.0, 0.1777], ["Ge", 0.5, 0.75, 0.1777], ["Ge", 0.75, 0.5, 0.1777], ["Ge", 0.125, 0.125, 0.1332], ["Ge", 0.375, 0.375, 0.1332], ["Ge", 0.125, 0.625, 0.1332], ["Ge", 0.375, 0.875, 0.1332], ["Ge", 0.625, 0.125, 0.1332], ["Ge", 0.875, 0.375, 0.1332], ["Ge", 0.625, 0.625, 0.1332], ["Ge", 0.875, 0.875, 0.1332], ["Ge", 0.0042, 0.9989, 0.0879], ["Ge", 0.2505, 0.2517, 0.0878], ["Ge", 0.003, 0.5053, 0.0872], ["Ge", 0.2508, 0.7457, 0.0862], ["Ge", 0.5078, 0.9982, 0.0885], ["Ge", 0.7506, 0.2476, 0.0859], ["Ge", 0.5036, 0.499, 0.0886], ["Ge", 0.7585, 0.7475, 0.0865], ["Ge", 0.138, 0.3908, 0.0425], ["Ge", 0.3819, 0.1259, 0.0468], ["Ge", 0.1339, 0.8817, 0.0422], ["Ge", 0.3866, 0.6228, 0.0416], ["Ge", 0.628, 0.3826, 0.0421], ["Ge", 0.8847, 0.1229, 0.0415], ["Ge", 0.6438, 0.8827, 0.0431], ["Ge", 0.8949, 0.637, 0.0388], ["Ge", 0.9948, 0.276, 0.0032], ["Ge", 0.2799, 0.9906, 0.0001], ["Ge", 0.0131, 0.7791, 0.9891], ["Ge", 0.2937, 0.4786, 0.9901], ["Ge", 0.4859, 0.2629, 0.0016], ["Ge", 0.7905, 0.9785, 0.9929], ["Ge", 0.5007, 0.7717, 0.0034], ["Ge", 0.7779, 0.4923, 0.9992], ["O", 0.7781, 0.2775, 0.8877], ["Sm", 0.8423, 0.687, 0.6793], ["O", 0.5184, 0.0013, 0.5817], ["Sm", 0.6607, 0.0872, 0.7998], ["N", 0.3279, 0.9891, 0.6408], ["Sm", 0.6374, 0.6211, 0.9065], ["O", 0.2027, 0.1929, 0.4775], ["Sm", 0.9174, 0.3899, 0.739], ["O", 0.9821, 0.5189, 0.7978], ["O", 0.7069, 0.0048, 0.8584], ["O", 0.5689, 0.2222, 0.8386], ["Si", 0.2565, 0.5489, 0.6391], ["Sm", 0.4965, 0.1749, 0.5517], ["O", 0.686, 0.1662, 0.5629], ["Sm", 0.2646, 0.6986, 0.5444], ["Sm", 0.8329, 0.9031, 0.8924], ["Si", 0.3718, 0.4574, 0.8897], ["O", 0.11, 0.3643, 0.7415], ["N", 0.5456, 0.7453, 0.9494], ["Sm", 0.7481, 0.7293, 0.7927], ["O", 0.4889, 0.3096, 0.6906], ["O", 0.1944, 0.5202, 0.5389], ["Sm", 0.0265, 0.5003, 0.5702], ["O", 0.0484, 0.9885, 0.5025], ["Sm", 0.9219, 0.8103, 0.5391], ["Sm", 0.4231, 0.1143, 0.694], ["O", 0.4419, 0.7521, 0.8021], ["Sm", 0.7822, 0.5217, 0.505], ["Sm", 0.2293, 0.3307, 0.5282], ["O", 0.2542, 0.0976, 0.8694], ["O", 0.7058, 0.4245, 0.725], ["O", 0.1662, 0.7969, 0.8445], ["Sm", 0.8619, 0.2445, 0.5546], ["O", 0.4337, 0.3752, 0.5424], ["O", 0.7996, 0.8854, 0.6784], ["Sm", 0.2446, 0.0083, 0.5141], ["O", 0.3559, 0.3594, 0.7855], ["O", 0.7631, 0.8564, 0.5748], ["O", 0.3123, 0.0747, 0.7485], ["N", 0.9903, 0.9804, 0.8629], ["Sm", 0.2011, 0.6692, 0.8929], ["O", 0.7603, 0.5322, 0.9465], ["Sm", 0.3096, 0.4122, 0.7215], ["N", 0.0658, 0.0601, 0.6625], ["O", 0.0316, 0.7696, 0.671], ["O", 0.8779, 0.6271, 0.5503], ["O", 0.3545, 0.3352, 0.9796], ["Sm", 0.986, 0.155, 0.8301], ["Sm", 0.7065, 0.02, 0.6064], ["Si", 0.6275, 0.5369, 0.7398], ["O", 0.4557, 0.8476, 0.7117], ["O", 0.7005, 0.7021, 0.4968], ["Sm", 0.2073, 0.2238, 0.9166], ["O", 0.0491, 0.311, 0.5573], ["Si", 0.9386, 0.5786, 0.8428], ["O", 0.2508, 0.5943, 0.689], ["Sm", 0.6369, 0.9274, 0.7115], ["O", 0.4863, 0.5467, 0.7277], ["Si", 0.9463, 0.1453, 0.6563], ["O", 0.0581, 0.3029, 0.8703], ["O", 0.685, 0.6629, 0.7233], ["O", 0.2162, 0.0512, 0.9542], ["Sm", 0.1818, 0.9399, 0.8938], ["O", 0.037, 0.5518, 0.8782], ["O", 0.915, 0.7663, 0.7514], ["O", 0.4293, 0.0478, 0.4955], ["O", 0.5192, 0.9692, 0.913], ["Sm", 0.0285, 0.8595, 0.807], ["O", 0.6795, 0.7555, 0.8607], ["O", 0.9086, 0.7193, 0.8368], ["O", 0.277, 0.6824, 0.6187], ["O", 0.4527, 0.6258, 0.5438], ["Sm", 0.4372, 0.6855, 0.6757], ["O", 0.1414, 0.4807, 0.6249], ["N", 0.3915, 0.8847, 0.9838], ["O", 0.966, 0.4787, 0.491], ["Si", 0.7016, 0.4715, 0.6044], ["O", 0.9436, 0.5477, 0.7043], ["Sm", 0.3643, 0.1798, 0.8198], ["N", 0.8745, 0.8594, 0.4707], ["O", 0.2726, 0.8172, 0.4863], ["O", 0.0922, 0.7873, 0.5697], ["Sm", 0.141, 0.1632, 0.7369], ["O", 0.6168, 0.3803, 0.63], ["Sm", 0.0971, 0.6462, 0.733], ["Sm", 0.6322, 0.7231, 0.5709], ["Si", 0.5014, 0.4959, 0.5336], ["Si", 0.4702, 0.3586, 0.6424], ["O", 0.7115, 0.6022, 0.6251], ["Sm", 0.1608, 0.8462, 0.6291], ["Sm", 0.6348, 0.1365, 0.9051], ["O", 0.2407, 0.5599, 0.7702], ["O", 0.2916, 0.5272, 0.8544], ["Sm", 0.5186, 0.8714, 0.8509], ["O", 0.5557, 0.4929, 0.4854], ["O", 0.3537, 0.3717, 0.4589], ["O", 0.555, 0.2144, 0.9577], ["O", 0.2794, 0.157, 0.5578], ["O", 0.5063, 0.4973, 0.879], ["O", 0.0058, 0.0357, 0.7677], ["O", 0.8883, 0.8646, 0.9696], ["Sm", 0.6797, 0.2442, 0.6949], ["O", 0.822, 0.4111, 0.5873], ["O", 0.8176, 0.512, 0.8586], ["Sm", 0.1598, 0.4077, 0.8123], ["O", 0.6945, 0.9019, 0.7748], ["O", 0.6146, 0.1533, 0.4672], ["O", 0.0443, 0.2617, 0.9516], ["O", 0.8167, 0.2532, 0.7947], ["O", 0.8817, 0.3777, 0.9848], ["O", 0.5952, 0.1175, 0.7369], ["O", 0.2646, 0.2361, 0.6863], ["Sm", 0.7014, 0.3635, 0.8334], ["Sm", 0.9187, 0.3842, 0.9109], ["N", 0.3513, 0.8133, 0.8966], ["O", 0.1238, 0.6434, 0.4614], ["Sm", 0.9742, 0.9197, 0.7122], ["O", 0.764, 0.0319, 0.9425], ["O", 0.6163, 0.0755, 0.6617], ["O", 0.781, 0.3174, 0.4935], ["O", 0.6337, 0.5042, 0.5586], ["O", 0.0937, 0.7643, 0.9421], ["O", 0.3445, 0.3205, 0.8826], ["O", 0.3062, 0.5165, 0.9327], ["O", 0.3208, 0.8819, 0.568], ["O", 0.4276, 0.242, 0.6168], ["O", 0.5009, 0.8028, 0.6192], ["Sm", 0.3401, 0.8851, 0.7669], ["Si", 0.4169, 0.9221, 0.6047], ["Sm", 0.4153, 0.5673, 0.8007], ["N", 0.8847, 0.2324, 0.691], ["Sm", 0.2306, 0.1588, 0.6253], ["O", 0.1556, 0.8317, 0.7489], ["O", 0.4647, 0.0088, 0.8091], ["N", 0.3921, 0.4832, 0.6407], ["Si", 0.4451, 0.8588, 0.9337], ["O", 0.632, 0.5417, 0.7913], ["O", 0.158, 0.2129, 0.8022], ["O", 0.8817, 0.1266, 0.6113]]}, "structure_after_r2scan": {"lattice_angstrom": [[11.361, 0.0, 0.0], [0.0, 11.361, 0.0], [0.0, 0.0, 31.975]], "sites_fractional": [["Ge", 0.9567, 0.9875, 0.4534], ["Ge", 0.2542, 0.2527, 0.4284], ["Ge", 0.0283, 0.5166, 0.4433], ["Ge", 0.2166, 0.741, 0.4374], ["Ge", 0.4993, 0.0339, 0.4464], ["Ge", 0.7143, 0.2382, 0.4445], ["Ge", 0.4606, 0.4631, 0.435], ["Ge", 0.7603, 0.7646, 0.4493], ["Ge", 0.1185, 0.3802, 0.3938], ["Ge", 0.3776, 0.1192, 0.392], ["Ge", 0.1034, 0.8886, 0.4012], ["Ge", 0.3659, 0.6283, 0.3994], ["Ge", 0.6169, 0.371, 0.3955], ["Ge", 0.8615, 0.1247, 0.4041], ["Ge", 0.6156, 0.8768, 0.4072], ["Ge", 0.8699, 0.625, 0.4032], ["Ge", 0.9904, 0.2452, 0.356], ["Ge", 0.2425, 0.9929, 0.3542], ["Ge", 0.9937, 0.7496, 0.3562], ["Ge", 0.2502, 0.5016, 0.3528], ["Ge", 0.4996, 0.2471, 0.3509], ["Ge", 0.744, 0.9959, 0.3578], ["Ge", 0.4999, 0.7518, 0.3573], ["Ge", 0.7505, 0.5006, 0.3557], ["Ge", 0.125, 0.125, 0.3109], ["Ge", 0.375, 0.375, 0.3109], ["Ge", 0.125, 0.625, 0.3109], ["Ge", 0.375, 0.875, 0.3109], ["Ge", 0.625, 0.125, 0.3109], ["Ge", 0.875, 0.375, 0.3109], ["Ge", 0.625, 0.625, 0.3109], ["Ge", 0.875, 0.875, 0.3109], ["Ge", 0.0, 0.0, 0.2665], ["Ge", 0.25, 0.25, 0.2665], ["Ge", 0.0, 0.5, 0.2665], ["Ge", 0.25, 0.75, 0.2665], ["Ge", 0.5, 0.0, 0.2665], ["Ge", 0.75, 0.25, 0.2665], ["Ge", 0.5, 0.5, 0.2665], ["Ge", 0.75, 0.75, 0.2665], ["Ge", 0.125, 0.375, 0.2221], ["Ge", 0.375, 0.125, 0.2221], ["Ge", 0.125, 0.875, 0.2221], ["Ge", 0.375, 0.625, 0.2221], ["Ge", 0.625, 0.375, 0.2221], ["Ge", 0.875, 0.125, 0.2221], ["Ge", 0.625, 0.875, 0.2221], ["Ge", 0.875, 0.625, 0.2221], ["Ge", 0.0, 0.25, 0.1777], ["Ge", 0.25, 0.0, 0.1777], ["Ge", 0.0, 0.75, 0.1777], ["Ge", 0.25, 0.5, 0.1777], ["Ge", 0.5, 0.25, 0.1777], ["Ge", 0.75, 0.0, 0.1777], ["Ge", 0.5, 0.75, 0.1777], ["Ge", 0.75, 0.5, 0.1777], ["Ge", 0.125, 0.125, 0.1332], ["Ge", 0.375, 0.375, 0.1332], ["Ge", 0.125, 0.625, 0.1332], ["Ge", 0.375, 0.875, 0.1332], ["Ge", 0.625, 0.125, 0.1332], ["Ge", 0.875, 0.375, 0.1332], ["Ge", 0.625, 0.625, 0.1332], ["Ge", 0.875, 0.875, 0.1332], ["Ge", 0.0025, 0.9972, 0.0896], ["Ge", 0.253, 0.2504, 0.0886], ["Ge", 0.0042, 0.5032, 0.0884], ["Ge", 0.2499, 0.7443, 0.0873], ["Ge", 0.5064, 0.9979, 0.0899], ["Ge", 0.7498, 0.2467, 0.0885], ["Ge", 0.5014, 0.4997, 0.0906], ["Ge", 0.7578, 0.7474, 0.0883], ["Ge", 0.1354, 0.3849, 0.0439], ["Ge", 0.3805, 0.1218, 0.0472], ["Ge", 0.1284, 0.8769, 0.0445], ["Ge", 0.3847, 0.6213, 0.0431], ["Ge", 0.6253, 0.3799, 0.0467], ["Ge", 0.8771, 0.1174, 0.0449], ["Ge", 0.6388, 0.879, 0.0457], ["Ge", 0.8901, 0.6325, 0.0418], ["Ge", 0.9886, 0.2676, 0.0089], ["Ge", 0.2744, 0.9828, 0.0039], ["Ge", 0.0032, 0.7723, 0.9937], ["Ge", 0.2931, 0.4735, 0.9938], ["Ge", 0.4908, 0.2616, 0.0056], ["Ge", 0.7812, 0.9759, 0.9966], ["Ge", 0.4987, 0.7684, 0.0059], ["Ge", 0.7741, 0.4854, 0.0053], ["O", 0.7909, 0.255, 0.8825], ["Sm", 0.8243, 0.677, 0.6714], ["O", 0.5122, 0.9818, 0.579], ["Sm", 0.6619, 0.0805, 0.7988], ["N", 0.3167, 0.9843, 0.6366], ["Sm", 0.6323, 0.6094, 0.9093], ["O", 0.1939, 0.1789, 0.4714], ["Sm", 0.902, 0.379, 0.7349], ["O", 0.9383, 0.4912, 0.8], ["O", 0.6905, 0.9911, 0.8611], ["O", 0.5616, 0.2179, 0.8395], ["Si", 0.2621, 0.5379, 0.6372], ["Sm", 0.4944, 0.1575, 0.5452], ["O", 0.6922, 0.1349, 0.5555], ["Sm", 0.2385, 0.68, 0.5386], ["Sm", 0.8185, 0.8852, 0.8967], ["Si", 0.3649, 0.4469, 0.8929], ["O", 0.0978, 0.3628, 0.7413], ["N", 0.5429, 0.7482, 0.9516], ["Sm", 0.7345, 0.7161, 0.7918], ["O", 0.4732, 0.3021, 0.686], ["O", 0.1724, 0.4951, 0.5459], ["Sm", 0.0249, 0.4646, 0.5886], ["O", 0.9978, 0.0463, 0.5034], ["Sm", 0.9071, 0.794, 0.538], ["Sm", 0.3999, 0.0922, 0.6935], ["O", 0.4513, 0.7398, 0.8014], ["Sm", 0.8009, 0.5007, 0.5078], ["Sm", 0.2204, 0.3176, 0.5237], ["O", 0.2429, 0.092, 0.8713], ["O", 0.6941, 0.4203, 0.7194], ["O", 0.1733, 0.7978, 0.8394], ["Sm", 0.8757, 0.1968, 0.5428], ["O", 0.4248, 0.3605, 0.5358], ["O", 0.7802, 0.8794, 0.6731], ["Sm", 0.2178, 0.9909, 0.5141], ["O", 0.3374, 0.3516, 0.786], ["O", 0.7505, 0.8226, 0.5783], ["O", 0.2911, 0.0649, 0.7539], ["N", 0.9775, 0.9657, 0.8665], ["Sm", 0.1903, 0.663, 0.8928], ["O", 0.7558, 0.5227, 0.9528], ["Sm", 0.294, 0.3997, 0.719], ["N", 0.0571, 0.0429, 0.6598], ["O", 0.0142, 0.7606, 0.666], ["O", 0.9174, 0.6047, 0.5507], ["O", 0.3569, 0.3325, 0.9858], ["Sm", 0.9617, 0.1489, 0.8358], ["Sm", 0.7013, 0.9975, 0.6064], ["Si", 0.6133, 0.525, 0.737], ["O", 0.4297, 0.852, 0.7136], ["O", 0.7219, 0.6901, 0.4978], ["Sm", 0.2019, 0.2187, 0.9213], ["O", 0.0592, 0.2754, 0.5701], ["Si", 0.9169, 0.5628, 0.8442], ["O", 0.2587, 0.5963, 0.6859], ["Sm", 0.619, 0.9181, 0.7108], ["O", 0.471, 0.5226, 0.7304], ["Si", 0.9404, 0.1293, 0.6529], ["O", 0.0565, 0.2934, 0.8766], ["O", 0.6493, 0.6558, 0.7165], ["O", 0.2098, 0.0412, 0.9583], ["Sm", 0.1703, 0.934, 0.8962], ["O", 0.0259, 0.5352, 0.8753], ["O", 0.8975, 0.7395, 0.7468], ["O", 0.4169, 0.0275, 0.4925], ["O", 0.4958, 0.9725, 0.9178], ["Sm", 0.0127, 0.8496, 0.8066], ["O", 0.6786, 0.7463, 0.8631], ["O", 0.8995, 0.7033, 0.8367], ["O", 0.2225, 0.6546, 0.6106], ["O", 0.4317, 0.6073, 0.5372], ["Sm", 0.4458, 0.6762, 0.6813], ["O", 0.1678, 0.4308, 0.6373], ["N", 0.3818, 0.8738, 0.988], ["O", 0.9792, 0.4351, 0.486], ["Si", 0.6922, 0.4509, 0.5983], ["O", 0.9347, 0.5305, 0.6928], ["Sm", 0.3522, 0.1696, 0.8187], ["N", 0.8726, 0.8613, 0.4697], ["O", 0.2676, 0.8108, 0.4825], ["O", 0.0915, 0.8421, 0.5575], ["Sm", 0.1171, 0.1527, 0.7378], ["O", 0.6122, 0.3584, 0.6252], ["Sm", 0.0851, 0.64, 0.7254], ["Sm", 0.5985, 0.7079, 0.5703], ["Si", 0.4913, 0.4814, 0.5278], ["Si", 0.4634, 0.355, 0.6379], ["O", 0.7028, 0.5801, 0.62], ["Sm", 0.1505, 0.8542, 0.6248], ["Sm", 0.6189, 0.1339, 0.9058], ["O", 0.2249, 0.5633, 0.7716], ["O", 0.2779, 0.5091, 0.8582], ["Sm", 0.5124, 0.8633, 0.854], ["O", 0.5493, 0.4859, 0.4807], ["O", 0.3444, 0.3681, 0.4545], ["O", 0.5692, 0.2338, 0.9615], ["O", 0.2757, 0.1412, 0.5535], ["O", 0.4947, 0.4935, 0.8794], ["O", 0.9773, 0.026, 0.7705], ["O", 0.8802, 0.8616, 0.9759], ["Sm", 0.6662, 0.2306, 0.6906], ["O", 0.8117, 0.3946, 0.5787], ["O", 0.7979, 0.5092, 0.8666], ["Sm", 0.1382, 0.4033, 0.8137], ["O", 0.7023, 0.8967, 0.7727], ["O", 0.5969, 0.1489, 0.4658], ["O", 0.0314, 0.2458, 0.9574], ["O", 0.7997, 0.2421, 0.7901], ["O", 0.8758, 0.3696, 0.9919], ["O", 0.5804, 0.1076, 0.7363], ["O", 0.2489, 0.22, 0.6877], ["Sm", 0.6963, 0.3592, 0.8308], ["Sm", 0.911, 0.3748, 0.9156], ["N", 0.3415, 0.8016, 0.9005], ["O", 0.127, 0.6295, 0.4641], ["Sm", 0.9522, 0.9121, 0.7108], ["O", 0.7489, 0.0245, 0.9465], ["O", 0.5967, 0.064, 0.6594], ["O", 0.7737, 0.3016, 0.49], ["O", 0.6186, 0.4903, 0.5549], ["O", 0.0744, 0.7456, 0.9458], ["O", 0.3521, 0.3083, 0.889], ["O", 0.3009, 0.5074, 0.9365], ["O", 0.322, 0.8538, 0.5674], ["O", 0.4087, 0.2472, 0.6112], ["O", 0.4894, 0.7947, 0.623], ["Sm", 0.3171, 0.8699, 0.7726], ["Si", 0.4073, 0.911, 0.6033], ["Sm", 0.4055, 0.5517, 0.8024], ["N", 0.8811, 0.2122, 0.6896], ["Sm", 0.21, 0.1773, 0.6201], ["O", 0.131, 0.8293, 0.7451], ["O", 0.4583, 0.9985, 0.8097], ["N", 0.405, 0.4917, 0.635], ["Si", 0.4331, 0.8538, 0.9373], ["O", 0.6308, 0.5309, 0.7881], ["O", 0.1327, 0.2068, 0.8043], ["O", 0.8734, 0.1122, 0.6089]]}, "definitions": "The barrier for holes is the channel's valence edge less the insulator's, and that for electrons is the insulator's conduction edge less the channel's. By our own rule, the glass's valence edge passes over one filled level for every 20 anions, which in oxides usually puts it 0.2 to 0.7 eV under the highest, and with nitrogen can put it further. Its conduction edge passes over up to as many empty levels that are spread over fewer than ten atoms.", "run_times": ["r²SCAN and HSE06 on the channel's crystal in our DFT code (8 atoms): 44 s on 16 vCPUs (Intel Xeon).", "melt, quench and vibrations of the glass with PET-MAD, 6 runs (101 atoms): 2,390 to 2,556 s each on 4 vCPUs (AMD EPYC).", "r²SCAN relaxation of the glass in our DFT code, 6 runs (101 atoms): 159 to 736 s each on 16 vCPUs (AMD EPYC, Intel Xeon).", "levels of the glass in our DFT code, once with HSE06 and twice with dielectric-dependent PBE0, 6 runs (101 atoms): 459 to 633 s each on 16 vCPUs (AMD EPYC, Intel Xeon).", "melt and quench of the insulator on the channel with PET-MAD, 10 runs (227 atoms): 548 to 1,308 s each on 16 vCPUs (AMD EPYC, Intel Xeon).", "r²SCAN relaxation of the stack in our DFT code, 10 runs (227 atoms): 321 to 969 s each on 16 vCPUs (AMD EPYC, Intel Xeon)."]}